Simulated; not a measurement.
{"formula": "Rb2PdS2", "space_group": "Immm", "property": "refractive index and optical absorption", "method": {"name": "r²SCAN+rVV10 by independent particles, moved to HSE06's gap, without excitons, local fields, phonons or spin–orbit coupling", "program": "dft", "known_error": "In our tests on 54 crystals with direct gaps over 1.2 eV, it missed the refractive index measured below the gap by 3% on average, while Abbe numbers were about a quarter too high, and absorption near the edge was often only half the measured."}, "notes": ["The onsets share the error of HSE06's gap. In our tests on nine compounds of Pd, Pt or Ir without moments, none an oxide, fluoride or chloride, HSE06 missed the measured gap by 0.3 eV on average, either way.", "Coordinates of k are in the reciprocal axes of the conventional cell.", "The remaining notes are on the crystal's structure and ground state.", "The gap in r²SCAN+rVV10 is typically 20 to 30% too narrow, by our tests."], "caution": "Some of these results are doubtful; see the notes after them.", "structure": {"cell": {"a": 3.636, "b": 7.295, "c": 9.745}, "sites": [["Rb", "4i", 0, 0, 0.3094], ["Pd", "2b", 0, 0.5, 0.5], ["S", "4g", 0, 0.2112, 0]], "relaxed_in": "r²SCAN+rVV10", "starting_structure": "a calculated one, made by putting other elements into a structure from the Materials Project or the Crystallography Open Database and relaxing it with the learned potential PET-OMat"}, "values": {"refractive_index_at_long_wavelengths": 2.25, "electronic_permittivity": 5.08, "refractive_index_at_589_nm": 2.42, "refractive_index_at_589_nm_by_polarisation": {"along a": 2.81, "along b": 2.39, "along c": 2.0}, "birefringence_at_long_wavelengths": 0.597, "birefringence_at_589_nm": 0.806, "abbe_number": null, "onset_of_direct_absorption_at_1_per_μm_eV": 2.92, "onset_above_band_gap_eV": 0.64, "onset_of_direct_absorption_at_10_per_μm_eV": 3.28, "direct_absorption_at_589_nm_per_μm": 0, "efficiency_of_an_ideal_solar_cell_0.5_μm_thick_by_direct_absorption_percent": 3.9}, "ground_state": {"method": "r²SCAN+rVV10", "program": "dft", "energy_above_hull_meV_per_atom": 0, "magnetic_order": "none"}, "notes_on_the_results": {"notes": ["Every transition is moved up by 1.01 eV, which makes the least direct gap 2.84 eV, as in HSE06. The band gap in HSE06 is 2.28 eV, and without phonons nothing is absorbed between the two.", "The transition across r²SCAN+rVV10's least direct gap, at the zone-boundary point k = (0.5, 0.5, 0.5), is forbidden or nearly so: its Kane energy 2|p|²/m is under 0.01 eV. The first transition at that point whose mean Kane energy is 1 eV or more lies 2.02 eV higher.", "Some polarisation reaches 1 per μm at 2.91 eV, and at 3.01 eV all of them do, a spread of 0.10 eV. By axis, it is first reached at 2.99 eV along a, 2.91 eV along b and 3.01 eV along c.", "Up to 10 eV, the mean ε₂, smoothed by 0.1 eV, has peaks of 8.9 at 3.8 eV, 5.0 at 6.7 eV and 3.7 at 9.1 eV.", "The mean index rises by 0.1674 from 656 to 486 nm, for an Abbe number of 8.5, which doesn't count, since with phonons the crystal would absorb some of that light across its indirect gap.", "Sunlight (AM1.5G) offers 9.2 mA/cm² above the band gap of 2.28 eV, of which a film 500 nm thick on a mirror, with no reflection at its front, absorbs 2.2 by direct transitions. With only the radiative loss of a perfect absorber with that gap, a film's efficiency would be 3.9%. With so indirect a gap a real film also absorbs with a phonon's help, as silicon does, and could be far more efficient.", "The remaining notes are on the crystal's structure and ground state.", "Learned potentials relaxed some other structures of this formula and put them higher, and DFT didn't calculate them, so one may still be lower."]}, "run_times": {"this_property": ["HSE06 single point with band energies (5 atoms, 135 k-points, bands at 8 k-points): 17 s on 16 vCPUs (AMD EPYC).", "r²SCAN+rVV10 single point with independent-particle optics (5 atoms, 135 k-points, 54 bands, k·p interpolation between the k-points): 26 s on 4 vCPUs (AMD EPYC).", "r²SCAN+rVV10 single point with independent-particle optics (5 atoms, 135 k-points, 1 k-point for the optics, 15 empty bands): 12 s on 4 vCPUs (AMD EPYC).", "Together these used 7.1 vCPU-minutes."]}}